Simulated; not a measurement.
{"formula": "TiGaGe", "space_group": "Cmcm", "property": "plasma frequency and Fermi velocity", "method": {"name": "r²SCAN", "program": "The DFT code and BoltzTraP2 26.3.1", "known_error": "In our tests on 28 metals, its plasma frequencies missed the measured ones by 13% in the median and were mostly too high, most of all in the magnets Fe and FeSn, at 1.7 and 2.6 times the measured."}, "notes": ["BoltzTraP2 interpolated the bands from 980 irreducible k-points. The sums over the Fermi surface are at 300 K, without spin–orbit coupling. The plasma frequency is Drude's, unscreened. All electrons are taken to have one mean free path λ, which isn't calculated. Correlations that make electrons heavier are left out."], "values": {"plasma_frequency_eV": 4.53, "rms_fermi_velocity_1e5_m_per_s": 4.98, "resistivity_times_mean_free_path_1e-16_ohm_m2": 13.1, "lowest_plasma_frequency_eV": 3.83, "highest_plasma_frequency_eV": 4.86, "resistivity_times_mean_free_path_along_best_axis_1e-16_ohm_m2": 10.5, "resistivity_times_mean_free_path_along_worst_axis_1e-16_ohm_m2": 17.0}, "structure": {"cell": {"a": 3.688, "b": 14.013, "c": 3.674}, "sites": [["Ti", "4c", 0, 0.0946, 0.25], ["Ga", "4c", 0, 0.7527, 0.25], ["Ge", "4c", 0, 0.4315, 0.25]], "relaxed_in": "r²SCAN", "starting_structure": "a calculated one from the Alexandria database"}, "ground_state": {"method": "r²SCAN", "program": "dft", "energy_above_hull_meV_per_atom": 17, "magnetic_order": "none"}, "notes_on_the_results": {"notes": ["The plasma frequency is 4.86 eV along c, 4.84 along a and 3.83 along b, with a root mean square of 4.53. On their own k-mesh, these sums have 0.50 states per eV and atom at the Fermi level.", "The resistivity times λ is 10.5 × 10⁻¹⁶ Ω m² along c, 13.3 along a and 17.0 along b, with a harmonic mean of 13.1."]}, "run_times": {"this_property": ["r²SCAN single point with band energies, 3 runs (6 atoms, 448 k-points): from 15 s (bands at 152 k-points) to 21 s (bands at 320 k-points) on 4 vCPUs (AMD EPYC), summing to 55 s.", "r²SCAN single point with band energies, 2 runs (6 atoms, 448 k-points): 8 s (bands at 369 k-points) and 11 s (bands at 980 k-points) on 16 vCPUs (AMD EPYC).", "BoltzTraP2, band interpolation and Boltzmann transport, 3 runs (6 atoms, 3 bands): from 4 s (152 irreducible k-points) to 8 s (980 irreducible k-points) on 4 vCPUs (AMD EPYC), summing to 17 s.", "Together these used 9.9 vCPU-minutes."]}}